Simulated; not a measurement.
{"formula": "SrAgBiF6", "space_group": "P4_2nm", "property": "elastic stiffness", "method": {"name": "r²SCAN, from the stresses under small strains with the atoms relaxed, at 0 K", "program": "dft", "known_error": "In our tests of r²SCAN on semiconductors and insulators without moments, the bulk modulus was typically 6% from the measured one (167 crystals), and the shear modulus 4%, mostly too high (57)."}, "notes": ["The values leave out spin–orbit coupling.", "The remaining notes are on the crystal's structure and ground state.", "r²SCAN puts Cu's and Ag's filled d levels too high, so such a compound's gap is typically 1 to 2 eV too narrow, and can close.", "With spin–orbit coupling a gap in r²SCAN is usually too narrow, so it needn't be nearer the real one than the gap without."], "caution": "Some of these results are doubtful; see the notes after them.", "structure": {"cell": {"a": 5.406, "c": 11.425}, "sites": [["Ag", "2a", 0, 0, 0], ["Sr", "2a", 0, 0, 0.3338], ["Bi", "2a", 0, 0, 0.664], ["F", "4c", 0.1889, 0.1889, 0.5061], ["F", "4c", 0.1871, 0.1871, 0.8155], ["F", "4c", 0.2047, 0.2047, 0.1731]], "relaxed_in": "r²SCAN", "starting_structure": "a calculated one from the Alexandria database"}, "values": {"bulk_modulus_GPa": null, "shear_modulus_GPa": null, "young_modulus_GPa": null, "poisson_ratio": null, "elastically_stable": null, "elastic_constants_GPa": null, "density_g_per_cm3": 5.16}, "ground_state": {"method": "r²SCAN", "program": "dft", "energy_above_hull_meV_per_atom": 107, "magnetic_order": "none"}, "notes_on_the_results": {"notes": ["A strain of about 1% moves atoms by up to 0.37 Å, and that cell ends about 5 meV per atom below the relaxed crystal. So the crystal is unstable, or only a small barrier keeps it from a lower structure, and there are no reliable elastic constants. Atoms of the site F2, counting that element's sites in the structure's order, move furthest, one of them roughly along [2−11], under the strain ε₂ = −1%, ε₅ = +1.5% (x along a and y in the plane of a and b).", "A linear fit to the stresses all the same gives, in GPa, C₁₁ = −25.0, C₁₂ = 4.8, C₁₃ = 35.1, C₃₃ = 96.9, C₄₄ = −5.6, C₆₆ = 34.4 (atoms relaxed under strains of about 1%, x along a and y in the plane of a and b). By those the crystal would be mechanically unstable, but such a fit can't show that it is. These numbers may be far off, and don't count as results.", "That fit includes the lower structure's stress, so its numbers aren't this crystal's."]}, "run_times": {"this_property": ["r²SCAN relaxation in a fixed cell for the elastic constants, 4 runs (18 atoms, 64 k-points): from 24 s (7 steps) to 64 s (9 steps) on 16 vCPUs (AMD EPYC), summing to 2.9 min."]}}